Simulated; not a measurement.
{"formula": "Ag3AsS3", "space_group": "R3c", "property": "band gap under pressure", "method": {"name": "r²SCAN, from cells of slightly less and more volume with the shape and atoms relaxed, at 0 K", "program": "dft", "known_error": "In our tests of r²SCAN on nine mostly stiff crystals without moments, the gap's dE/d ln V was on average 1.0 eV from the measured one and its dE/dP 7 meV per GPa, though a soft crystal's error per GPa can be many times that."}, "notes": ["The remaining notes are on the crystal's structure and ground state.", "r²SCAN puts Cu's and Ag's filled d levels too high, so such a compound's gap is typically 0.6 to 1.1 eV too narrow, and can close."], "caution": "Some of these results are doubtful; see the notes after them.", "structure": {"cell": {"a": 10.733, "c": 9.138}, "sites": [["Ag", "18b", -0.0374, 0.3757, 0], ["As", "6a", 0, 0, 0.3829], ["S", "18b", 0.1159, 0.2155, 0.5026]], "relaxed_in": "r²SCAN", "starting_structure": "a calculated one from the Materials Project"}, "values": {"gap_slope_with_pressure_meV_per_GPa": -86.9, "gap_slope_with_log_volume_eV": 2.61, "least_direct_gap_slope_with_log_volume_eV": 0.8, "hydrostatic_bulk_modulus_GPa": 30.0}, "measured": ["Measured: bulk modulus 36.8 GPa (proustite, single crystal, 298 K, adiabatic)."], "ground_state": {"method": "r²SCAN", "program": "dft", "energy_above_hull_meV_per_atom": 0, "band_gap_eV": 1.34, "magnetic_order": "none"}, "notes_on_the_results": {"notes": ["With 2% less and more volume (steps of 0.02 in ln V), and the shape and atoms relaxed, the pressure changes by +0.63 and −0.57 GPa, which is a bulk modulus of 30.0 GPa. Each 1% of volume changes a by 0.07% and c by 0.85%.", "The r²SCAN gap changes by −53 meV when squeezed and by +51 meV when stretched, so dE/d ln V is 2.61 eV and dE/dP is −86.9 meV per GPa.", "The least direct gap changes by −17 meV when squeezed and by +15 meV when stretched, so its dE/d ln V is 0.80 eV and its dE/dP is −26.7 meV per GPa.", "Its elastic constants didn't settle whether the structure is mechanically stable, and these results are for it with its symmetry kept.", "A slope of under 1 eV in the volume is within the method's error, so even its sign is unsure.", "The remaining notes are on the crystal's structure and ground state.", "The crystal's relaxation moved far from the starting structure."]}, "run_times": {"this_property": ["r²SCAN relaxation in a fixed cell, 5 runs (14 atoms, 144 k-points): from 10 s (1 step) to 59 s (5 steps) on 16 vCPUs, summing to 2.1 min.", "r²SCAN single point with band energies, 3 runs (14 atoms, 54 k-points, bands at 24 k-points): 23 to 25 s each on 4 vCPUs (AMD EPYC), summing to 72 s.", "Together these used 38 vCPU-minutes."]}}